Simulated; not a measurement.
{"formula": "Mo2Se3S", "space_group": "P3m1", "property": "piezoelectric response", "method": {"name": "r²SCAN+rVV10, from the Berry phases and stresses of strained cells, the Born charges and the vibrations at Γ, at 0 K, with the response to a field in r²SCAN", "program": "dft", "known_error": "In our tests of r²SCAN on three crystals like wurtzite, d₃₃ was 2 to 20% from the measured one, and a soft crystal's coefficients, or those whose electrons' and atoms' parts largely cancel, can be much further off."}, "notes": ["The coefficients are the independent ones of one domain, in Voigt's notation, with x along a and y in the plane of a and b. e is for a held strain, and d for a free crystal."], "caution": "Some of these results are doubtful; see the notes after them.", "values": {"largest_longitudinal_e_C_per_m2": 0.14, "largest_longitudinal_d_pC_per_N": 2.9, "largest_shear_d_pC_per_N": 2.1, "size_of_hydrostatic_d_pC_per_N": 2.8, "largest_longitudinal_g_mV_m_per_N": 49.5, "largest_thickness_coupling_k2_percent": 0.7, "largest_shear_thickness_coupling_k2_percent": 0.3, "largest_clamped_film_e31f_C_per_m2": 0.02, "largest_harvesting_figure_GPa": 0.0, "e_C_per_m2": {"e15": 0.03, "e22": 0.0, "e31": 0.02, "e33": 0.14}, "d_pC_per_N": {"d15": 1.7, "d22": 0.0, "d31": -0.1, "d33": 2.9}, "elastic_constants_GPa": {"C11": 197, "C12": 49.0, "C13": 11.4, "C33": 48.5, "C44": 15.5, "C14": -0.1}}, "structure": {"cell": {"a": 3.271, "c": 12.923}, "sites": [["Mo", "1a", 0, 0, 0], ["Mo", "1b", "1/3", "2/3", 0.4902], ["Se", "1a", 0, 0, 0.361], ["Se", "1a", 0, 0, 0.6193], ["Se", "1b", "1/3", "2/3", 0.8699], ["S", "1b", "1/3", "2/3", 0.117]], "relaxed_in": "r²SCAN+rVV10", "starting_structure": "a calculated one from the Open Quantum Materials Database"}, "ground_state": {"method": "r²SCAN+rVV10", "program": "dft", "energy_above_hull_meV_per_atom": 7, "magnetic_order": "none"}, "notes_on_the_results": {"notes": ["The longitudinal e is largest in size along c, at +0.14 C/m². Of that, +0.05 comes from the electrons with the atoms held, and +0.09 from the atoms' shifts, to which the vibration at 294 cm⁻¹ (61% Se, 21% Mo and 18% S, by kinetic energy) gives +0.11.", "A plate's most nearly longitudinal thickness vibration has a coupling k² of up to 0.7%, with the plate's normal along c. Along it, the static permittivity with the cell held is 6.6, and the stiffness against stretching is 48 GPa. A shear thickness vibration's k² is up to 0.3%, with the normal along any direction 30° from c. Its motion is along (x, y, z) = (−0.43, 0.00, 0.91) if the normal lies between x and z, with an e of 0.09 C/m² in size and a stiffness at zero field of 35.0 GPa. The static permittivity along that normal is 8.9.", "In a film that its substrate holds in the plane, the transverse coefficient e₃₁,f, which is the charge on its faces for a stretch in the plane, is up to 0.02 C/m² in size, with the film's normal along any direction 55° from c. The harvesting figure e₃₁,f²/ε is under 0.1 GPa.", "In size, the largest longitudinal d is 2.9 pC/N, along c. The largest voltage coefficient g of a plate with electrodes on its faces, which is d over the free crystal's permittivity, both along its normal, is 49.5 mV m/N, along c. The largest shear coefficient of any cut is 2.1 pC/N in size, with the field along (x, y, z) = (0.74, 0.00, 0.68), and the shear in a plane that contains the field. The hydrostatic coefficient, which is the polarisation that an equal pressure on all sides gives, is 2.8 pC/N in size. For a field along the polar axis, in whichever sense gives the larger result, the least of the three principal strain coefficients is −0.1 pC/N. That is no further from zero than its error of 0.8 pC/N, so its sign isn't settled.", "The remaining notes are on the crystal's structure and ground state.", "At its size, the gap in r²SCAN+rVV10 is typically 20 to 40% too narrow, by our tests, and can be under half the real one."]}, "run_times": {"this_property": ["r²SCAN+rVV10 finite-difference Γ-point phonons with their ground state (6 atoms, 225 k-points): 26 s on 16 vCPUs (AMD EPYC).", "r²SCAN DFPT permittivity and Born charges with their ground state (6 atoms, 225 k-points, 225-point k-mesh for the density and further k-points of its own for the field's response): 12 s on 16 vCPUs (AMD EPYC).", "r²SCAN+rVV10 single point with Berry-phase polarisation, 5 runs (6 atoms, 300 k-points): 29 to 64 s each on 4 vCPUs (AMD EPYC), summing to 4.3 min.", "Together these used 27 vCPU-minutes."]}}